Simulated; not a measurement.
{"formula": "LiTaF6", "space_group": "R-3", "property": "point defect", "of": {"defect": "Li vacancy"}, "method": {"name": "r²SCAN supercell at one k-point, searched from several starting structures in PBEsol, corrected for its size, and set against HSE06's band edges", "program": "VASP 6.6.1, with our DFT code for the band edges and the permittivity, and pydefect 0.10.1 for the correction"}, "notes": ["Charges from +3 to −1 were calculated, in a supercell of 64 atoms whose images lie 10.4 Å apart. There, at one mean-value k-point, away from Γ, VASP relaxed 13 defect structures with PBEsol, and then, with r²SCAN, the best at each charge that the defect held. A relaxation stops, often at its first step in the second functional, once it is predicted to gain under 4 meV more in the first or 8 meV in the second, and that gain is counted. One that runs out of steps may have up to 50 meV left. The size correction (after Kumagai and Oba) uses a static permittivity of 6.0 to 6.3 by axis.", "The remaining notes are on the crystal's structure and ground state.", "The gap of a halide in r²SCAN is typically 25 to 35% too narrow, by our tests.", "With spin–orbit coupling a gap in r²SCAN is usually too narrow, so it needn't be nearer the real one than the gap without."], "caution": "Some of these results are doubtful; see the notes after them.", "values": {"host_band_gap_eV": 8.61, "stable_charges": [1, 0, -1], "transition_levels": [{"charges": "+1/0", "above_valence_band_eV": 1.29, "below_conduction_band_eV": 7.32}, {"charges": "0/-1", "above_valence_band_eV": 1.53, "below_conduction_band_eV": 7.08}], "formation_energy_with_fermi_level_at_valence_band_top_eV": {"+1": 1.32, "0": 2.61, "-1": 4.15}, "formation_energy_with_fermi_level_in_mid_gap_eV": -0.16, "growth_for_these_energies": {"favours_the_defect": "most", "chemical_potentials_from_elements_at_0_K_eV": {"Li": -6.04}, "in_equilibrium_with": ["F₂ gas at 1000 K and 1 bar", "solid TaF₅ from the Materials Project"]}, "opposite_growth": {"chemical_potentials_from_elements_at_0_K_eV": {"Li": -2.02}, "in_equilibrium_with": ["elemental Ta", "solid LiF from the Materials Project"], "adds_to_formation_energy_eV": 4.01}, "unpaired_electrons": {"+1": 0, "0": 1, "-1": 0}, "capture_of_a_carrier": {"charge_before": 0, "captures": "electron", "zero_phonon_line_eV": 7.08, "relaxation_energy_eV": 2.56, "mean_phonon_energy_meV": 57, "huang_rhys_factor": 45.2, "classical_barrier_to_nonradiative_capture_eV": 1.99, "emission_peak_if_radiative_eV": 4.52, "emission_width_at_300_K_eV": 1.0}}, "structure": {"cell": {"a": 5.205, "c": 13.618}, "sites": [["Li", "3a", 0, 0, 0], ["Ta", "3b", 0, 0, 0.5], ["F", "18f", 0.0088, 0.4023, 0.2475]], "relaxed_in": "r²SCAN", "starting_structure": "a calculated one from the Materials Project"}, "ground_state": {"method": "r²SCAN", "program": "our DFT code", "energy_above_hull_meV_per_atom": 0, "magnetic_order": "none"}, "notes_on_the_results": {"notes": ["Aligned by the mean electrostatic potential, HSE06's valence-band top lies 1.07 eV below r²SCAN's, and its conduction-band bottom 0.47 eV above r²SCAN's, whose gap is 7.08 eV with the supercell's settings. These values leave out spin–orbit coupling, which narrows the ground state's gap by 0.15 eV. Unless it is said below, a deep level stays put while those edges move, so its depth changes by that edge's shift.", "At a charge of −1, its 6 nearest F (at first 2.01 Å away) move about 0.1 Å outwards. At a charge of 0, with one unpaired electron and 87% of the atoms' spin on two F, its 6 nearest F (at first 2.01 Å away) move by up to 0.2 Å outwards and 0.2 Å inwards. At a charge of +1, one F atom nearby moves 1.3 Å towards the site, and then has 1 F at 1.41 Å, while one other F atom moves 0.9 Å towards the site.", "At a charge of 0 the defect can capture an electron from the conduction-band bottom, which frees 7.08 eV. The atoms then move, by 6.9 amu^½ Å in mass-weighted distance, and give 2.56 eV to phonons, so the emission peaks at 4.52 eV. Of that relaxation, 0.60 eV is the correction for the cell's size, mostly for the ions' polarisation beyond it. The motion and its forces are only those within the cell. By the forces that set off that motion, the phonons' mean energy is 57 meV, and so the Huang–Rhys factor is 45. That makes the band 0.90 eV wide at half its height in the cold, and 1.00 eV at 300 K. The two states' parabolas cross 2.0 eV up, which is the classical barrier to capture without light. Any error in HSE06's gap passes into these energies. Stiff modes rule the phonons' mean energy, so the Huang–Rhys factor is a lower bound. The electron is taken from its band's edge, though by this method it first traps itself in this crystal, by 1.37 eV, which would lower the zero-phonon line by as much. In our tests in GaN, this method's emission peaks were 0.15 to 0.9 eV too low.", "F₂ is taken as no richer than at 1000 K and 1 bar, and all else is at 0 K. With the Fermi level less than 4.47 eV below the conduction-band bottom its energy is below zero, so it would form until it had pushed the Fermi level back.", "By this method, the last hole at a charge of +1 is bound hardly more deeply, if at all, than one that traps itself in the perfect crystal, which gains 2.19 eV with its self-interaction avoided. So it may belong or pass to the host, and that charge may not be stable. Only the nearest neighbours are listed, so longer bonds may be left out. HSE06 often makes so wide a gap too narrow, by a few tenths of an eV or, in the widest, by over 2 eV, so levels may lie further from one edge or both than is given, and one just inside the true gap may be missed. The edges' error also passes into the formation energies of charged states, and of those with a shallow or localised carrier."], "on_the_method": {"known_error": "This sort of defect wasn't checked systematically, but donors' levels deeper than 0.1 eV were 0.4 eV from measured ones on average, and anion vacancies' 0.6 eV; formation energies were 0.5 eV off for Schottky and Frenkel pairs, nearly all in halides, and a like calculation of neutral oxygen vacancies was 0.8 eV off."}}, "run_times": {"this_property": ["Our DFT code, r²SCAN single point (8 atoms, 98 k-points): 5 s on 4 vCPUs (AMD EPYC).", "Our DFT code, HSE06 single point with band energies (8 atoms, 4×4×4 k-mesh, bands at 1 k-point): 12 s on 16 vCPUs (AMD EPYC).", "Our DFT code, r²SCAN single point with band energies (8 atoms, 6×6×6 k-mesh, bands at 4 k-points): 6 s on 4 vCPUs (AMD EPYC).", "Our DFT code, r²SCAN DFPT Γ-point phonons, permittivity and Born charges with their ground state (8 atoms, 98 k-points, further k-points of its own for the field's response): 13 s on 16 vCPUs (AMD EPYC).", "pydefect, finite-size charge corrections, 14 runs: 2 to 3 s each on 4 vCPUs (AMD EPYC), summing to 33 s.", "Its runs, timed or not, include those on the perfect crystal, and any on an element, but not those behind its hull of competing phases."]}}